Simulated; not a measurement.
{"formula": "FeGaIrO6", "space_group": "P-31c", "property": "band gap and magnetic moments under pressure", "method": {"name": "r²SCAN+U (U = 2.5 eV on Fe), from cells of slightly less and more volume with the shape and atoms relaxed, at 0 K", "program": "dft", "known_error": "In our tests of r²SCAN on nine mostly stiff crystals without moments, the gap's dE/d ln V was on average 1.0 eV from the measured one and its dE/dP 7 meV per GPa, though a soft crystal's error per GPa can be many times that, and those tests say nothing of a magnet's slopes."}, "notes": ["The remaining notes are on the crystal's structure and ground state.", "A non-collinear magnetic order, of which none was calculated, may be lower.", "The ground state's band edges weren't searched for again with spin–orbit coupling, so its gap with that may be too wide. The ground state's two gaps alone don't show whether spin–orbit coupling has inverted the bands.", "With spin–orbit coupling a gap in r²SCAN+U is usually too narrow, unless the bands are inverted, so it needn't be nearer the real one than the gap without.", "The magnetic orders were compared without spin–orbit coupling, which is strong on Ir, and can change which is lowest.", "r²SCAN+U can choose the wrong magnetic order, or give one to a crystal that really has none."], "caution": "Some of these results are doubtful; see the notes after them.", "structure": {"cell": {"a": 4.989, "c": 8.651}, "sites": [["Fe", "2b", 0, 0, 0], ["Ga", "2c", "1/3", "2/3", 0.25], ["Ir", "2d", "2/3", "1/3", 0.25], ["O", "12i", 0.0059, 0.3459, 0.6292]], "relaxed_in": "r²SCAN+U (U = 2.5 eV on Fe)", "starting_structure": "a calculated one from the Alexandria database"}, "values": {"gap_slope_with_pressure_meV_per_GPa": -10.4, "gap_slope_with_log_volume_eV": 1.93, "least_direct_gap_slope_with_log_volume_eV": 1.93, "log_moment_slope_with_log_volume": 0.29, "hydrostatic_bulk_modulus_GPa": 185}, "ground_state": {"method": "r²SCAN+U", "program": "dft", "energy_above_hull_meV_per_atom": 88, "band_gap_eV": 0.27, "band_gap_with_spin_orbit_eV": 0.17, "magnetic_order": "antiferromagnetic"}, "notes_on_the_results": {"notes": ["With 1% less and more volume (steps of 0.01 in ln V), and the shape and atoms relaxed, in the same magnetic order, the pressure changes by +1.90 and −1.81 GPa, which is a bulk modulus of 185 GPa. Each 1% of volume changes a by 0.23% and c by 0.54%.", "The r²SCAN+U gap changes by −20 meV when squeezed and by +19 meV when stretched, so dE/d ln V is 1.93 eV and dE/dP is −10.4 meV per GPa.", "The gap stays direct, so the least direct gap has nearly the same slope.", "The integral of the spin density's size, which is 0.75 μB per atom, changes by −0.30% when squeezed and by +0.28% when stretched, so d ln m/d ln V is 0.29.", "Spin–orbit coupling may invert the bands, and these values, which leave it out, could then be far off.", "The remaining notes are on the crystal's structure and ground state.", "In its magnetic order, a distortion strains the crystal by up to 0.3% and shifts atoms by up to 0.02 Å, which is averaged out in the structure that is given.", "The crystal has moments on Ir, which has no U, and in our tests on such compounds so narrow a gap in r²SCAN+U was typically a seventh of HSE06's."]}, "run_times": {"this_property": ["r²SCAN+U relaxation in a fixed cell, 7 runs (36 atoms, 108 k-points, spin-polarised): from 30 s (1 step) to 1.9 min (6 steps) on 16 vCPUs, summing to 8.2 min.", "r²SCAN+U single point with band energies, 3 runs (36 atoms, 108 k-points, bands at 129 k-points, spin-polarised): 65 s to 1.7 min each on 16 vCPUs (AMD EPYC), summing to 3.9 min.", "Together these used 3.2 vCPU-hours."]}}